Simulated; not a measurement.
{"formula": "Ni5PdPt6", "space_group": "Cmmm", "property": "orbital make-up of the electronic states", "method": {"name": "r²SCAN, with Löwdin's projections of the states", "program": "our DFT code", "known_error": "In our tests on 61 crystals, our DFT code and VASP agreed within 0.05 eV on a centre and 1 point on a share nine times in ten, but another choice of orbitals often changes a share by 10 to 60% of itself, and typically moves a centre by 0.1 eV, or by 0.3 for an early metal's d and 0.7 for a metal's p."}, "notes": ["Our DFT code projects the states on free atoms' orbitals, made orthogonal by Löwdin's method, and our own script averages over energy, so counts and shares are approximate.", "A shell's centre is the mean energy of the middle 80% of its filled states, over all its element's atoms, and its marks are the means around their 10% and 90% points. Its count includes its share of the bonds, so a formally empty shell has one too.", "Energies are from the Fermi level, and states are counted down to −12 eV. A shell may have gaps between its marks, so its centre is a mean and needn't be a level. Weight in a distant band can pull a mark far out, and the centre too.", "Densities of states are of both spins, and are converged to about 5%, except beside narrow peaks and in dips. Those at the Fermi level are averaged over about 0.1 eV, so beside a steep edge they take in its tail.", "The rest of the states lies in shells that aren't named, such as most elements' outer s, or in no orbital, as between the atoms. Most metals' empty p shells aren't projected on, so their neighbours' counts and shares take in part of that weight.", "These states are calculated without spin–orbit coupling, which would split Pt 5d.", "The remaining notes are on the crystal's structure and ground state.", "r²SCAN can give a metal moments that are too large, or that the real one lacks, and can choose the wrong order."], "values": {"filled_shells": {"Ni 3d": {"electrons_per_atom": 8.7, "centre_eV": -2.1, "lower_mark_eV": -4.4, "upper_mark_eV": -0.6}, "Pd 4d": {"electrons_per_atom": 9.3, "centre_eV": -3.1, "lower_mark_eV": -5.6, "upper_mark_eV": -0.8}, "Pt 5d": {"electrons_per_atom": 9.0, "centre_eV": -3.61, "lower_mark_eV": -5.9, "upper_mark_eV": -0.9}}, "states_at_the_fermi_level_per_eV_per_atom": 0.89, "mean_states_per_eV_per_atom_in_ranges_from_the_fermi_level": {"−1.5 to 0 eV": 1.61, "−0.3 to 0 eV": 1.01, "0 to 0.3 eV": 0.9, "0 to 1.5 eV": 0.62}, "shares_at_the_fermi_level_percent": {"Ni 3d": 53, "Pt 5d": 31, "Pd 4d": 6, "the rest": 10}, "states_at_the_fermi_level_per_eV_per_atom_of_its_element": {"Ni 3d": 1.13, "Pd 4d": 0.65, "Pt 5d": 0.56}}, "structure": {"cell": {"a": 3.833, "b": 11.513, "c": 7.338}, "sites": [["Ni", "2a", 0, 0, 0], ["Ni", "4i", 0, 0.3327, 0], ["Ni", "4j", 0, 0.3303, 0.5], ["Pd", "2d", 0, 0, 0.5], ["Pt", "4l", 0, 0.5, 0.2371], ["Pt", "8n", 0, 0.1684, 0.2427]], "relaxed_in": "r²SCAN", "starting_structure": "a calculated one from the Alexandria database"}, "ground_state": {"method": "r²SCAN", "program": "our DFT code", "energy_above_hull_meV_per_atom": 17, "magnetic_order": "ferromagnetic"}, "notes_on_the_results": {"notes": ["Within 1.5 eV of the Fermi level the density of states, per eV and atom and averaged over about 0.1 eV, is highest (2.15) at −1.20 eV. Within 1.5 eV of the Fermi level it is lowest (0.22) at the upper end of that range."]}, "run_times": {"this_property": ["Our DFT code, r²SCAN single point with density of states (12 atoms, 500 k-points, 2,916-point k-mesh for the density of states, spin-polarised): 1.9 min on 16 vCPUs (AMD EPYC)."]}}